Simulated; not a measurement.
{"reaction": "AlH2(CF3) → AlH + CHF3", "what": "Reductive elimination of H–CF3 from dihydrido(trifluoromethyl)aluminium, in the gas", "ligands": {"CF3": "trifluoromethyl"}, "about": "Each species is calculated as one uncharged molecule in vacuum, in its lowest form found, whatever its form in a real solid, liquid or vapour. Molecules are chosen to fill series, and some have never been made.", "series": ["Reductive elimination of H–CF3 from MH2(CF3), in the gas", "Reductive elimination of H–X from AlH2X, in the gas"], "method": {"program": "The DFT code, in Gaussian basis sets, with all electrons and scalar relativity (X2C).", "structures": "Shapes, conformers and spins were searched with the learned potential OrbMol-v2. The lowest few of each spin were then relaxed in PBE0-D3(BJ), which also gave the harmonic vibrations. That used x2c-TZVPPall on C and H, and the energies' basis on other atoms.", "energies": "Single points on those structures, each with a search for lower electronic states, in x2c-TZVPPall (quadruple zeta from K on) with added diffuse functions, and with no counterpoise correction. Open shells are unrestricted, and so is a singlet where that lowers it. Each species has the spin that is lowest in ωB97M-V, which is the main method. ωB97M(2) is a double hybrid.", "CCSD(T)": "On restricted Hartree–Fock orbitals, in x2c-TZVPPall, plus MP2's change on going to x2c-QZVPPall with added diffuse functions. Hf to Hg instead have cc-pwCVTZ-PP and cc-pwCVQZ-PP, with core potentials. The valence is correlated, with any shells just under it, and the rest is frozen. It isn't extrapolated to a complete basis.", "thermal_terms": "An ideal gas at 1 bar, of rigid rotors with PBE0-D3(BJ)'s unscaled harmonic vibrations. The entropy of modes under about 100 cm⁻¹ is damped by Grimme's formula. Only one conformer counts, so entropies and free energies of floppy molecules are rough. All the methods share these terms, and the spin–orbit shift.", "charges_and_bond_orders": "Intrinsic charges and spin populations come from the DFT code's own form of intrinsic atomic orbitals, and bond orders are Wiberg–Mayer indices in similar orbitals.", "spin_orbit_coupling": "Only degenerate radicals' first-order lowering is counted, from their PBE0 orbitals, or for a free atom from the DFT code's built-in PBE atom."}, "check_against_measurements": "This reaction counts as unchecked, as the check had too few cases like it. On 16 measured enthalpies of reductive elimination (of H2, CH4, SiH4 or a halogen, mostly from groups 13 and 14), ωB97M-V is off by a mean of 11 kJ/mol (3.7%), and passes the marks that were set beforehand.", "check_of_the_search": "Of 139 random reactions that were searched again, with 2.5 times the effort and other random starts, 0 of 263 species and 2 of 32 saddles came out over 4 kJ/mol lower. The largest fall in a barrier was 41 kJ/mol (13%). The reaction enthalpies moved by a mean of 0.1 kJ/mol (0.04%). That leaves out 1 whose repeat hadn't ended.", "products_less_reactants": {"enthalpy_at_298_K_kJ_per_mol": {"ωB97M-V": 90.5, "PBE0-D3(BJ)": 93.2, "r²SCAN-D4": 112.1, "ωB97M(2)": 89.3, "CCSD(T)": 84.8}, "agreement": "The 5 values agree on its sign. They span 27 kJ/mol, or 30% of ωB97M-V's.", "its_parts_kJ_per_mol": {"ωB97M-V electronic energy": 82.4, "spin–orbit shift": 0.0, "PBE0-D3(BJ) zero-point energy": 7.3, "heating to 298 K": 0.8}, "PBE0-D3(BJ)_entropy_at_298_K_J_per_mol_K": 117, "ωB97M-V_Gibbs_energy_at_1_bar_kJ_per_mol": {"298 K": 55, "500 K": 31, "700 K": 8}, "D3(BJ)_dispersion's_part_of_PBE0's_value_kJ_per_mol": 3.6}, "barrier": {"path": "One step, in the reactant's spin, in which a hydrogen moves from the centre to the ligand, which leaves. No other mechanism was searched, and one may be faster.", "no_result": "In 48 tries the learned potential OrbMol-v2 found no saddle point that joins these reactants and products. That doesn't show that there is none."}, "species": [{"species": "AlH2(CF3)", "name": "dihydrido(trifluoromethyl)aluminium", "formula": "CH2AlF3", "spin": "singlet", "starts_relaxed": {"by the learned potential": 24, "by DFT, until clearly higher": 4}, "in_PBE0-D3(BJ)": {"bonds_to_the_centre": [{"ligand": "H", "count": 2, "distances_Å": {"Al–H": 1.575}, "bond_order": 0.93, "relaxed_force_constant_N_per_m": 221, "ligand's_intrinsic_charge_e": -0.22}, {"ligand": "CF3", "count": 1, "distances_Å": {"Al–C": 2.03}, "bond_order": 0.74, "relaxed_force_constant_N_per_m": 197, "ligand's_intrinsic_charge_e": -0.38}], "angles_degrees": {"C–Al–H": [117], "H–Al–H": [126]}, "centre's_charge_e": {"intrinsic": 0.82, "Bader": 2.25}, "dipole_moment_D": 2.35, "highest_filled_level_eV": -8.79, "orbital_gap_eV": 6.57, "zero_point_energy_kJ_per_mol": 69.1, "entropy_at_298_K_J_per_mol_K": 330, "strongest_harmonic_infrared_bands_[cm⁻¹,km/mol]": [[598, 204], [756, 269], [1055, 220], [1092, 199], [1975, 199]], "atoms_Å": "Al 0.000 0.000 0.000; H 0.581 1.082 -0.986; H -0.613 -1.389 -0.419; F -0.891 -0.164 2.715; C 0.091 0.410 1.986; F 1.262 -0.060 2.499; F 0.058 1.727 2.283"}}, {"species": "AlH", "name": "aluminium monohydride", "formula": "HAl", "spin": "singlet", "spins_tried": ["singlet", "triplet"], "starts_relaxed": {"by the learned potential": 14, "by DFT, until clearly higher": 2}, "in_PBE0-D3(BJ)": {"bonds_to_the_centre": [{"ligand": "H", "count": 1, "distances_Å": {"Al–H": 1.665}, "bond_order": 0.94, "relaxed_force_constant_N_per_m": 153, "ligand's_intrinsic_charge_e": -0.26}], "centre's_charge_e": {"intrinsic": 0.26, "Bader": 0.78}, "dipole_moment_D": 0.12, "highest_filled_level_eV": -5.83, "orbital_gap_eV": 4.01, "zero_point_energy_kJ_per_mol": 9.8, "entropy_at_298_K_J_per_mol_K": 188, "strongest_harmonic_infrared_bands_[cm⁻¹,km/mol]": [[1635, 704]], "atoms_Å": "Al 0.000 0.000 0.000; H -1.273 0.524 0.938"}}, {"species": "CHF3", "name": "trifluoromethane", "formula": "CHF3", "smiles": "FC(F)F", "spin": "singlet"}], "run_times": ["search over shapes, conformers and spins, with the learned potential OrbMol-v2, 3 runs (2 to 7 atoms): 13 to 23 s each on 4 vCPUs (AMD EPYC, Intel Xeon).", "PBE0-D3(BJ) relaxations and vibrations, in the DFT code, 3 runs (2 to 7 atoms): 14 to 152 s each on 4 vCPUs (AMD EPYC).", "single points in four functionals, with PBE0's charges and bond orders, in the DFT code, 3 runs (2 to 7 atoms): 17 to 50 s each on 4 vCPUs (AMD EPYC).", "CCSD(T) in a triple-zeta basis, and MP2 in a quadruple-zeta one, in the DFT code (7 atoms): 23 s on 8 vCPUs (AMD EPYC).", "CCSD(T) in a triple-zeta basis, and MP2 in a quadruple-zeta one, in the DFT code, 2 runs (2 to 5 atoms): 6 to 17 s each on 4 vCPUs (AMD EPYC).", "search for the saddle point, with the learned potential OrbMol-v2 (7 atoms): 221 s on 4 vCPUs (AMD EPYC)."]}